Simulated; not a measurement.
{"fragment": "SiHI2", "formula": "SiHI2", "face": "TaSi₂(10-12)", "about": "Part of a network of reactions for the thermal atomic layer deposition of TaSi2 on itself. The slab was cut from the crystal at rev-vdW-DF2's lattice (a = 4.800, c = 6.586 Å), and is 7.6 Å thick, with its lowest 52% of atoms held and Si outermost. In rev-vdW-DF2 it had the lowest surface energy of 24 endings of 6 low-index faces that aren't polar, each in its smallest cell, at chemical potentials midway between those of the film's equilibria with its two neighbouring solids. In rev-vdW-DF2's tests of this slab with Cl, CO and an adatom, a finer k-mesh than the energies' moved an energy of adsorption by up to 0.009 eV (0.6%), a wider cell (where the site was the same) by 0.01 eV (0.7%), and more held layers by 0.06 eV (3.8%), where the percentages are of those energies' mean size.", "method": "Plane-wave PAW DFT. rev-vdW-DF2 made the structures and vibrations, from starts that learned potentials proposed, and r²SCAN+rVV10, optB88-vdW and RPBE are single points on those structures. optB88-vdW is close kin to rev-vdW-DF2, so their agreement shows little, and RPBE has no dispersion, so it binds large fragments too weakly. A star marks what is adsorbed. Each fragment is alone in its cell on a clean face, where a film that grows is crowded and rough. Energies are electronic, with no zero-point energy unless they say so. The slab is Ta27Si60, with its lowest 45 atoms held, in a cell of 1.53 nm² by 25 Å, with a dipole correction. Its k-mesh is 2×2 shifted for structures and 3×3 shifted for energies, which are extrapolated from a Gaussian smearing of 0.2 eV. Each energy had a search for lower electronic states. rev-vdW-DF2's also tested for a magnet, and the other methods have spin only where it found one. Free molecules and solids were relaxed in rev-vdW-DF2 too, in cells and meshes of their own, and each method has one cutoff for them and the slab. Atoms count as bonded within 1.22 times the sum of their covalent radii plus 0.1 Å, and hollows of different stacking aren't told apart. Wavenumbers are with the slab held still, so by the reduced mass the stretch of a bond to one of its atoms is too low, by up to about half where that atom is much the lighter.", "search": "The learned potential PET-MAD relaxed 112 starts, which were made by docking it at random sites. It then tried 64 changes to the lowest. Another learned potential relaxed 144 more starts. DFT relaxed 5 of the proposed structures.", "known_errors": ["Against 9 binding energies of H, O and small molecules on Ru, Rh and Ir, derived from measurements, the mean absolute error was 0.33 eV (29% of the mean size) in rev-vdW-DF2, 0.49 (43%) in r²SCAN+rVV10, 0.33 (29%) in optB88-vdW and 0.29 (25%) in RPBE. In rev-vdW-DF2, all of them were too strong. RPBE's error is mostly that of NH₃ and two alkanes, which it binds too weakly or not at all. In rev-vdW-DF2, 7 differences between them of over 0.2 eV (0.61 on average) were 25% off, and 100% had the right sign. So rev-vdW-DF2 missed our pass mark (0.2 eV and 25%, with differences under 50% off and 85% right in sign). Trends between faces are barely tested. No measured case had a halogen, a precursor or a large ligand, or was on Mo or a compound.", "A random 75 early fragments were searched again, about three times as hard and from another seed. In rev-vdW-DF2 that found a state over 0.1 eV lower (3% of a mean formation energy) in 6 of them, by at most 0.8 eV. The larger ones among them had had about 50 to 65 starts on PET-MAD, where later ones have 112."], "first_starts_that_became_something_else_on_PET-MAD": {"SiHI* + I*": 43, "SiH* + 2 I*": 7, "SiI* + H* + I*": 2, "SiI2* + H*": 1}, "formation_energy_eV": {"reaction": "2 HI(g) + SiH4(g) → SiHI2* + 2.5 H2(g)", "rev-vdW-DF2": -2.6, "r²SCAN+rVV10": -2.61, "optB88-vdW": -2.59, "RPBE": -1.48, "range": "1.13 eV, 49% of their mean size (0.02 eV without RPBE)", "signs": "agree"}, "in_rev-vdW-DF2": {"bonded": "Si to 1 Ta; I to 1 Si and 1 Ta", "bonds_to_the_slab_Å": {"Si2–Ta(s)": [2.57], "I4–Ta(s)": [3.12], "I4–Si(s)": [3.13]}, "own_bonds_Å": {"I1–Si2": 2.54, "Si2–H3": 1.5, "Si2–I4": 2.68}, "bader_charge_e": -0.39, "bader_charges_e": {"I1": -0.46, "Si2": 1.08, "H3": -0.63, "I4": -0.38}, "work_function_eV": {"clean": 4.94, "with_it": 4.95}, "d_band_centre_of_the_bonded_atoms_when_clean_eV": 0.62, "largest_move_of_a_slab_atom_Å": 0.14, "wavenumbers_cm-1": "19 27 42 59 72 80 204 239 320 599 695 2074", "poses_and_their_eV_above_it_on_the_structures_mesh": [["Si to 1 Ta; I to 1 Si and 1 Ta", 0.0], ["I to 1 Si and 1 Ta; Si to 1 Ta", 0.01], ["Si to 1 Si and 2 Ta; H to 1 Ta", 0.09]], "structure_Å": "I1 0.00 0.00 3.16; Si2 1.14 1.80 1.77; H3 2.12 2.30 2.79; I4 -0.53 3.90 1.91; Ta(s) 1.41 1.46 -0.76; Ta(s) 0.00 4.37 -1.12; Si(s) -2.51 3.25 -0.42"}, "doubts": ["Some of these results are doubtful; see the notes after them."], "notes_on_the_results": {"doubts": ["In DFT 2 of its 5 starts didn't stay whole, and the lowest of those became SiHI* + I*, so this minimum may be a high and short-lived one, whose energy is no guide to how strongly the face binds it."]}, "run_times": ["a search for a fragment's poses with the learned potential PET-MAD (91 atoms): 813 s on 16 vCPUs (AMD EPYC).", "relaxations with a learned potential, and not DFT (91 atoms): 7 s on one shared H100.", "rev-vdW-DF2 relaxation of a slab, 6 runs (87 to 91 atoms): 36 to 307 s each on 16 vCPUs (AMD EPYC).", "rev-vdW-DF2 single point on a slab, with a search for lower electronic states, 3 runs (87 to 91 atoms): 24 to 589 s each on 16 vCPUs (AMD EPYC).", "r²SCAN+rVV10 single point on a slab, with a search for lower electronic states, 2 runs (87 to 91 atoms): 135 to 334 s each on 16 vCPUs (AMD EPYC).", "optB88-vdW single point on a slab, with a search for lower electronic states, 2 runs (87 to 91 atoms): 43 to 102 s each on 16 vCPUs (AMD EPYC).", "RPBE single point on a slab, with a search for lower electronic states, 2 runs (87 to 91 atoms): 48 to 92 s each on 16 vCPUs (AMD EPYC).", "rev-vdW-DF2 force constants of an adsorbate by finite differences in the DFT code (91 atoms): 504 s on 16 vCPUs (AMD EPYC)."]}